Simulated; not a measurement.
{"formula": "CdGe2O5", "space_group": "P-1", "property": "phonon spectrum", "method": {"name": "harmonic phonons by finite displacements in r²SCAN", "program": "The DFT code for the forces and phonopy 4.13 for the interpolation, with our own scripts for the force constants and sums", "known_error": "In our tests of r²SCAN on insulators without moments, the highest optical frequency at Γ, without any longitudinal shift, was typically 1.3% from the measured one (91 crystals) and the entropy at 298 K 1.2% (62), with nine in ten within about 6 and 4%, but one soft polar mode was 30% too low."}, "notes": ["The force constants are from frozen waves at 8 distinct wavevectors, on a superlattice that is at least 10 Å across.", "The LO–TO splitting is from Born charges and ε∞ found by perturbation theory with r²SCAN.", "The sums over the modes are given whether or not the crystal survives to each temperature, and leave out anharmonicity and thermal expansion.", "An instability between the calculated wavevectors could be missed, as could a weak one to a uniform strain.", "The Debye temperature is that of a Debye spectrum with the same mean frequency, and can lie far from the usual one, which rests on the sound waves.", "The dispersion's lines are in the reciprocal axes of the conventional cell, and run from Γ up to the wave that doubles the primitive cell. A point with * is interpolated, which is least sure for the lowest branches, and can make a real mode imaginary. At ζ = 0 the longitudinal modes have their shift for that direction.", "Wavevectors q are in the reciprocal axes of the conventional cell.", "The remaining notes are on the crystal's structure and ground state.", "The gap of an oxide of Zn, Cd, In or tetravalent Sn in r²SCAN is often half the real one."], "values": {"has_imaginary_modes": false, "highest_frequency_cm-1": 888, "optical_frequencies_at_gamma_cm-1": [69, 84, 87, 114, 128, 140, 144, 176, 193, 198, 211, 233, 243, 252, 263, 269, 293, 299, 300, 308, 325, 329, 332, 355, 363, 382, 430, 449, 455, 471, 476, 478, 495, 542, 555, 654, 705, 712, 738, 746, 751, 808, 826, 828, 870], "frequencies_at_zone_boundary_cm-1": {"q = (1/2, 0, 0)": [50, 69, 95, 101, 104, 112, 124, 132, 156, 164, 180, 188, 198, 203, 215, 226, 245, 253, 255, 285, 292, 296, 307, 325, 345, 364, 371, 388, 393, 418, 440, 461, 472, 474, 508, 514, 540, 588, 662, 710, 730, 744, 780, 788, 792, 832, 836, 864], "q = (1/2, 1/2, 0)": [60, 66, 91, 91, 103, 131, 142, 142, 148, 180, 192, 194, 226, 230, 237, 243, 247, 254, 260, 277, 280, 286, 315, 317, 330, 354, 365, 394, 396, 429, 441, 454, 462, 485, 512, 526, 549, 574, 643, 708, 732, 752, 787, 800, 805, 822, 839, 860], "q = (0, 1/2, 0)": [60, 74, 76, 95, 112, 115, 125, 138, 153, 160, 180, 190, 210, 216, 219, 238, 241, 245, 279, 289, 294, 302, 314, 316, 337, 352, 363, 388, 392, 425, 429, 455, 464, 489, 518, 530, 540, 569, 666, 709, 725, 743, 775, 789, 802, 827, 829, 880], "q = (0, 1/2, 1/2)": [66, 68, 95, 97, 98, 113, 127, 135, 145, 163, 189, 200, 213, 215, 233, 245, 250, 260, 271, 275, 295, 305, 308, 315, 329, 352, 366, 379, 399, 407, 435, 455, 468, 478, 508, 540, 545, 551, 683, 706, 722, 734, 769, 785, 807, 816, 844, 888], "q = (0, 0, 1/2)": [68, 69, 75, 77, 96, 101, 119, 130, 159, 170, 184, 196, 198, 214, 217, 231, 257, 267, 274, 274, 301, 305, 320, 322, 326, 334, 382, 397, 400, 416, 442, 443, 463, 472, 498, 508, 545, 556, 707, 712, 723, 723, 745, 760, 825, 832, 855, 873], "q = (1/2, 0, 1/2)": [71, 79, 92, 101, 106, 106, 119, 137, 158, 158, 165, 201, 203, 216, 227, 245, 247, 254, 262, 266, 276, 287, 326, 346, 349, 350, 359, 376, 394, 402, 444, 445, 466, 481, 516, 525, 551, 562, 679, 708, 724, 743, 774, 777, 793, 822, 860, 862], "q = (1/2, 1/2, 1/2)": [76, 78, 88, 100, 111, 121, 153, 159, 159, 177, 198, 198, 203, 217, 226, 249, 252, 258, 262, 267, 272, 296, 313, 330, 342, 355, 370, 373, 407, 414, 450, 456, 467, 480, 501, 524, 542, 552, 683, 685, 743, 746, 779, 791, 802, 808, 855, 869]}, "dispersion_cm-1": {"(ζ, 0, 0)": {"ζ = 0": [0, 0, 0, 69, 85, 87, 114, 132, 140, 145, 177, 193, 198, 212, 233, 243, 253, 264, 269, 293, 300, 307, 321, 327, 332, 349, 355, 382, 382, 444, 455, 467, 472, 476, 495, 505, 542, 588, 654, 712, 712, 746, 750, 791, 825, 828, 834, 870], "ζ = 1/4*": [37, 57, 71, 90, 104, 105, 111, 121, 145, 158, 175, 189, 207, 216, 218, 230, 242, 255, 265, 288, 296, 305, 319, 324, 343, 356, 358, 377, 400, 424, 449, 463, 469, 479, 502, 510, 541, 588, 659, 711, 722, 742, 759, 791, 813, 830, 836, 867], "ζ = 1/2": [50, 69, 95, 101, 104, 112, 124, 132, 156, 164, 180, 188, 198, 203, 215, 226, 245, 253, 255, 285, 292, 296, 307, 325, 345, 364, 371, 388, 393, 418, 440, 461, 472, 474, 508, 514, 540, 588, 662, 710, 730, 744, 780, 788, 792, 832, 836, 864]}, "(0, ζ, 0)": {"ζ = 0": [0, 0, 0, 69, 84, 87, 114, 136, 140, 150, 183, 193, 198, 211, 236, 243, 255, 269, 269, 293, 300, 307, 308, 326, 332, 355, 362, 382, 388, 438, 450, 455, 471, 476, 495, 542, 542, 556, 654, 711, 712, 742, 746, 802, 822, 828, 840, 870], "ζ = 1/4*": [43, 54, 72, 88, 97, 103, 120, 135, 139, 154, 180, 197, 200, 220, 232, 238, 246, 253, 267, 290, 301, 309, 313, 323, 340, 345, 361, 377, 396, 432, 440, 455, 464, 487, 503, 533, 546, 562, 661, 710, 720, 740, 755, 798, 817, 829, 831, 876], "ζ = 1/2": [60, 74, 76, 95, 112, 115, 125, 138, 153, 160, 180, 190, 210, 216, 219, 238, 241, 245, 279, 289, 294, 302, 314, 316, 337, 352, 363, 388, 392, 425, 429, 455, 464, 489, 518, 530, 540, 569, 666, 709, 725, 743, 775, 789, 802, 827, 829, 880]}, "(0, 0, ζ)": {"ζ = 0": [0, 0, 0, 69, 87, 98, 114, 130, 140, 144, 176, 193, 198, 212, 233, 243, 254, 268, 269, 293, 300, 307, 319, 329, 332, 342, 355, 382, 399, 447, 455, 464, 476, 476, 478, 495, 542, 560, 654, 712, 717, 746, 751, 796, 825, 828, 843, 870], "ζ = 1/4*": [40, 46, 72, 75, 94, 103, 109, 130, 135, 166, 177, 192, 197, 215, 230, 236, 255, 259, 276, 293, 298, 308, 311, 325, 330, 341, 370, 383, 400, 440, 444, 455, 464, 474, 491, 503, 543, 558, 671, 716, 719, 742, 750, 775, 824, 833, 849, 871], "ζ = 1/2": [68, 69, 75, 77, 96, 101, 119, 130, 159, 170, 184, 196, 198, 214, 217, 231, 257, 267, 274, 274, 301, 305, 320, 322, 326, 334, 382, 397, 400, 416, 442, 443, 463, 472, 498, 508, 545, 556, 707, 712, 723, 723, 745, 760, 825, 832, 855, 873]}}, "density_of_states": {"bin_width_cm-1": 50, "percent_of_modes": [0, 8, 9, 8, 10, 10, 8, 7, 5, 6, 6, 2, 0, 2, 6, 4, 5, 3]}, "mean_frequency_cm-1": 388, "mean_frequency_by_element_cm-1": {"Cd": 123, "Ge": 291, "O": 480}, "debye_temperature_of_the_mean_frequency_K": 744, "widest_gap_cm-1": 48, "branch_groups": [{"branches": 38, "range_cm-1": [0, 595], "kinetic_energy_percent": {"O": 55, "Ge": 29, "Cd": 16}}, {"branches": 10, "range_cm-1": [643, 888], "kinetic_energy_percent": {"O": 91}}], "zero_point_energy_meV_per_atom": 72.2, "vibrational_free_energy_meV_per_atom": {"50 K": 72, "100 K": 70, "200 K": 62, "298 K": 46, "600 K": -38, "1000 K": -204}, "vibrational_entropy_J_per_K_mol_atoms": {"50 K": 1.3, "100 K": 4.8, "200 K": 12.3, "298 K": 18.9, "600 K": 33.4, "1000 K": 45.5}, "isochoric_heat_capacity_J_per_K_mol_atoms": {"50 K": 2.9, "100 K": 7.6, "200 K": 14.4, "298 K": 18.3, "600 K": 22.7, "1000 K": 24.1}, "isochoric_specific_heat_at_298_K_J_per_g_K": 0.434, "mean_on_site_force_constant_N_per_m": {"Cd": 136, "Ge": 491, "O": 265}, "rms_displacement_along_one_axis_at_298_K_Å": {"Cd": 0.089, "Ge": 0.06, "O": 0.081}, "rms_displacement_along_one_axis_at_0_K_Å": {"Cd": 0.039, "Ge": 0.033, "O": 0.055}, "rms_displacement_by_axis_at_298_K_Å": {"Cd": {"a": 0.076, "b": 0.079, "c": 0.112}, "Ge": {"a": 0.061, "b": 0.059, "c": 0.059}, "O": {"a": 0.078, "b": 0.081, "c": 0.082}}}, "structure": {"cell": {"a": 5.347, "b": 5.537, "c": 6.925, "alpha": 105.39, "beta": 102.05, "gamma": 106.88}, "sites": [["Cd", "2i", 0.3384, 0.6894, 0.2326], ["Ge", "1a", 0, 0, 0], ["Ge", "1b", 0, 0, 0.5], ["Ge", "2i", 0.3136, 0.6802, 0.749], ["O", "2i", 0.0645, 0.6765, 0.8799], ["O", "2i", 0.0848, 0.9441, 0.2513], ["O", "2i", 0.2767, 0.3546, 0.6006], ["O", "2i", 0.2907, 0.8734, 0.5878], ["O", "2i", 0.3767, 0.2199, 0.0503]], "relaxed_in": "r²SCAN", "starting_structure": "a calculated one from the Materials Project"}, "ground_state": {"method": "r²SCAN", "program": "dft", "energy_above_hull_meV_per_atom": 7, "magnetic_order": "none"}, "notes_on_the_results": {"notes": ["The optical frequencies at Γ are without the shift of the longitudinal modes, which takes none above the highest.", "The zone's boundary is listed only where a wave doubles the cell. The softest mode there has 70% of its kinetic energy on Cd and 20% on Ge, and moves the atoms mostly along c. Cd moves furthest."]}, "run_times": {"this_property": ["r²SCAN single point, 232 runs: from 7 s (16 atoms, 144 k-points) to 51 s (32 atoms, 72 k-points) on 16 vCPUs, summing to 83 min.", "r²SCAN DFPT permittivity and Born charges with their ground state (16 atoms, 100 k-points, further k-points of its own for the field's response): 51 s on 16 vCPUs (AMD EPYC).", "phonopy, phonon spectrum and thermal properties from given force constants (16 atoms): 11 s on 4 vCPUs (AMD EPYC).", "phonopy, phonon density of states from given force constants (16 atoms): 13 s on 4 vCPUs (Intel Xeon).", "phonopy, phonon dispersion from given force constants (16 atoms): 2 s on 4 vCPUs (AMD EPYC).", "Together these used 22 vCPU-hours."]}}